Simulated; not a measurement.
{"formula": "Zr3Rh2Si4", "space_group": "C2/m", "property": "relaxed structure and formation energy", "method": {"name": "r²SCAN", "program": "dft", "known_error": "On alloys and other crystals with few anions or none in our tests, it missed measured formation enthalpies by 0.05 eV per atom and volumes by 1.5% on average. Its competing phases and elements may have used any of our builds. Put on one zero, their energies agreed within 0.13 meV per atom in nine of ten, but about one magnetic run in fifty ended in another state."}, "notes": ["A learned potential took the relaxation's first steps, and DFT finished it. No distortion of lower symmetry was looked for, except any that an order of spins or orbitals brings, so the crystal may be unstable against one.", "The hull is built from a list of measured and predicted phases of these elements, in the same method. Most of those were relaxed by a learned potential and then loosely by DFT, which in a few left the potential's cell as it was.", "In our tests the cohesive energies of 22 transition metals missed by 0.4 eV per atom on average, and a compound carries its elements' errors in proportion.", "The states at the Fermi level are averaged over about 0.1 eV.", "A label such as Zr1 counts that element's sites, in the structure's order.", "The formation energy is relative to ω-Zr (lower in r²SCAN than its usual form), fcc Rh and diamond Si.", "Our list of phases has no other structure of this formula, so none was compared."], "structure": {"cell": {"a": 10.284, "b": 3.951, "c": 7.703, "beta": 109.82}, "sites": [["Zr", "2a", 0, 0, 0], ["Zr", "4i", 0.3778, 0, 0.302], ["Rh", "4i", 0.3145, 0, 0.6429], ["Si", "4i", 0.0796, 0, 0.4073], ["Si", "4i", 0.283, 0, 0.9309]], "relaxed_in": "r²SCAN", "before_relaxation": {"source": "a calculated one from the Alexandria database", "space_group": "C2/m", "cell": {"a": 10.358, "b": 3.965, "c": 7.747, "beta": 110.18}, "sites": [["Zr", "2a", 0, 0, 0], ["Zr", "4i", 0.378, 0, 0.3017], ["Rh", "4i", 0.3152, 0, 0.6434], ["Si", "4i", 0.0787, 0, 0.4069], ["Si", "4i", 0.2828, 0, 0.9308]]}}, "values": {"formation_energy_eV_per_atom": -0.978, "energy_above_hull_meV_per_atom": 42, "cohesive_energy_eV_per_atom": 6.16, "band_gap_eV": 0.0, "states_at_fermi_level_per_eV_per_atom": 0.38, "unenhanced_sommerfeld_coefficient_mJ_per_K2_per_mol_of_atoms": 0.9, "density_g_per_cm3": 6.67, "volume_Å3_per_atom": 16.36, "magnetic_order": "none", "dimensions_of_bonding": 3, "is_polar": false, "nearest_neighbours_Å": {"Rh–Si": 2.35, "Zr–Si": 2.69}, "neighbours": {"Zr1": "8 Si (4 at 2.89, 2 at 2.96 and 2 at 3.13 Å), 4 Rh at 3.40 Å and 4 Zr at 3.59 Å", "Zr2": "7 Si at 2.69 to 2.91 Å, 4 Rh (1 at 2.91, 2 at 2.93 and 1 at 3.05 Å) and 3 Zr (1 at 3.23 and 2 at 3.59 Å) [1 more Si at 3.43 Å]", "Rh": "4 Si (3 at 2.35 and 1 at 2.48 Å), 6 Zr at 2.91 to 3.40 Å and 2 Rh at 2.92 Å", "Si1": "3 Rh (2 at 2.35 and 1 at 2.48 Å), 1 Si at 2.51 Å and 5 Zr (2 at 2.78, 2 at 2.91 and 1 at 2.96 Å)", "Si2": "1 Rh at 2.35 Å, 2 Si at 2.45 Å and 6 Zr at 2.69 to 3.13 Å"}, "lowest_mixture_of_other_formulas": [{"formula": "ZrRh2Si2", "space_group": "I4/mmm", "share_of_atoms": 0.556, "formation_energy_eV_per_atom": -1.053, "structure_is_by_analogy": true}, {"formula": "ZrSi", "space_group": "Cmcm", "share_of_atoms": 0.444, "formation_energy_eV_per_atom": -0.98, "structure_is_from": "the Materials Project"}], "energy_above_that_mixture_meV_per_atom": 42}, "notes_on_the_results": {"notes": ["No lower state came from starting with parallel or opposed spins."]}, "run_times": {"relaxation_and_ground_state": ["The learned potential PET-MAD, first guess at the structure, which DFT may not use (9 atoms): 9 s on 4 vCPUs (AMD EPYC).", "r²SCAN single point, 4 runs (9 atoms): from 9 s to 13 s (both of those: 240 k-points, light settings) on 4 vCPUs (AMD EPYC), summing to 46 s.", "r²SCAN single point, 9 runs: from 4 s (9 atoms, 240 k-points, spin-polarised, light settings) to 17 s (18 atoms, 120 k-points, spin-polarised, light settings) on 16 vCPUs (AMD EPYC), summing to 90 s.", "r²SCAN relaxation (9 atoms, 288 k-points, 6 steps): 11 s on 16 vCPUs (AMD EPYC).", "r²SCAN single point with band energies (9 atoms, 375 k-points, bands at 432 k-points): 12 s on 16 vCPUs (AMD EPYC).", "Together these used 34 vCPU-minutes."]}}